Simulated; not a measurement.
{"reaction": "[NbO(OH)₃(H₂O)₂] + C₃H₄O₄ ⇌ [NbO(C₃H₂O₄)(OH)(H₂O)₂] + 2 H₂O", "what": "Exchange of hydroxide, oxide or water for C₃H₄O₄, to give Nb(V) with 1 × malonate, at a net charge of 0", "ligand": {"name": "malonate", "as_a_neutral_molecule": "C₃H₄O₄", "SMILES_without_its_movable_protons,_and_with_its_donors_numbered": "[O-:1]C(=[O:2])CC([O-:3])=[O:4]"}, "about": "An equilibrium in water at 25 °C and infinite dilution, of the sort that decides what wet etches, cleans and polishes dissolve and keep in solution. A complex here has one central atom, and is given in its lowest form found, with whatever number of bound waters that has. Ions and ligands are crossed to fill series, so many of these species would really precipitate, polymerise or react further, or form too slowly to be seen, and none of that is considered.", "series": ["Exchange of hydroxide, oxide or water for C₃H₄O₄, to give M(V) with 1 × malonate, at a net charge of 0", "Exchange of hydroxide, oxide or water for L, with a charge of 0, to give Nb(V) with 1 × L, at a net charge of 0", "Exchange of hydroxide, oxide or water for C₃H₄O₄, to give Nb(V) with n × malonate, at a net charge of 0", "Exchange of hydroxide, oxide or water for C₃H₄O₄, to give Nb(V) with 1 × malonate, at a net charge of q"], "method": {"solvent": "There are two models of the water, both inside a continuum. The fuller one gives each solute 12 explicit outer waters, beyond any that are bound to its centre. The other has no outer waters. The continuum has no hydrogen bonds, and hydrates small or highly charged ions too weakly, so without outer waters a reaction that neutralises charge is often too favourable by many powers of ten.", "structures": "The learned potential OrbMol-v2, with a cheap continuum and corrections from DFT, searched the number of bound waters, the donors, the protons' places, the shape and the conformation. The lowest forms were then relaxed in B3LYP-D4 by PySCF, in C-PCM water with SMD's radii, with def2-SVP on H to F, def2-TZVP on heavier atoms (less the main groups' f functions), and diffuse functions on N, chalcogens and halogens. They were ranked by their free energy in ωB97M-V, the main method, less 8 kJ/mol for each bound water, which is our estimate of its gain from outer waters. The lowest was given outer waters, as were any close second and any likely form with one or two more bound waters, which may last only among outer ones. The lowest of those was then taken, by that method and the potential's vibrations, or by DFT's own where those were in doubt. It's used in every method. The model with no outer waters uses the form from which that cluster was begun, which needn't be its own lowest. Except under its clusters, a species is described below as it is with no outer waters.", "outer_waters": "The learned potential searched about 250 arrangements of the outer waters on that form, and B3LYP-D4 relaxed the whole of the likeliest cluster in which the solute keeps its protons and ligands. Its vibrations are from one-sided differences of DFT's forces, less the potential's estimate of their anharmonic error. A solute X has the chemical potential of X(H₂O)₁₂, less that of (H₂O)₁₂ at a twelfth of the liquid's concentration. One minimum so stands for the liquid's many arrangements. Bound waters may come off as it relaxes, which leaves more than 12 outer ones, and those further ones are subtracted at water's own chemical potential. The solute's conformation isn't searched again among the waters, so it may keep an inner hydrogen bond that they would really open. A free ligand, or an ion with only water's ligands, usually has the mean of two or three independent searches. Any CCSD(T) value with outer waters is ωB97M-V's, plus what CCSD(T) changes in the reaction without them, in which each proton is for this counted as H₃O⁺ less H₂O. There is none if a species has another form among the waters.", "free_energies": "All methods share the terms for nuclear motion: a rigid rotor with B3LYP-D4's unscaled harmonic vibrations, from differences of its forces, with Grimme's free-rotor entropy for modes under about 100 cm⁻¹. Small imaginary wavenumbers, which waters' nearly free turns often give, count as real. The terms include the spin's multiplicity and the symmetry number, which for a complex and its clusters is that of its donors on the nearest ideal polyhedron, halved if it's chiral and its ligand isn't. A linear complex has the whole molecule's, if that is larger. Other forms, conformers and orbital degeneracy aren't counted. Solutes are at 1 mol/L, and water is the pure liquid.", "stand_ins": "So it searched again, with a closed-shell element standing in for the centre, for the outer waters of [NbO(OH)₃(H₂O)₂], and for the outer waters of [NbO(C₃H₂O₄)(OH)(H₂O)₂]. DFT relaxed both results with the real element, and the second was taken if it was clearly lower or a new form.", "open_forms": "Where one of the free ligand's lowest forms was closed by a hydrogen bond from an acidic OH, its open conformers were searched too, and the lowest was also given outer waters, unless it lay far higher.", "energies": "Final energies are single points by PySCF, in the def2-TZVPD basis with density fitting, in SMD's continuum of water at 25 °C, with SMD18's radii for Br and I and at least 2 Å for each metal. Elements past Kr have def2's scalar-relativistic core potentials, and there is no other relativity, no spin–orbit coupling and no counterpoise correction. The second continuum is C-PCM, with 1.2 times the van der Waals radii (1.32 Å for H, and at least 2.4 Å for metals) and no surface tensions. The values in a vacuum are on the same structures. There most ions with two or more negative charges don't bind their last electrons, which only the basis holds in. CCSD(T) is a composite estimate of its basis limit in a vacuum, with ωB97M-V's solvation energy added: Hartree–Fock in quadruple zeta, MP2's correlation extrapolated from triple and quadruple zeta (both by PySCF), and Psi4's DLPNO-CCSD(T) less its local MP2 in triple zeta, with its normal cut-offs, but for a tight one on pairs and looser ones on triples. The bases are jun-cc-pV(n+d)Z for H, B to F and Al to Cl, cc-pwCVnZ for the d block, and aug-cc-pwCVnZ less its highest diffuse shell for the heavier p block, with core potentials from Cu on. The d block's outer cores and the heavier p block's d shells are correlated, and other cores are frozen. On 14 small reactions of ours, the local approximation was 0.014 eV (0.6% of their mean size) from canonical CCSD(T) on average, and at most 0.04 eV (3%), and bound every complex a little too weakly. The local approximation can err more for a metal's oxo ions than for other species. On seven such reactions it was within 0.04 eV of canonical CCSD(T) for four, and off by 1.0, 2.2 and 2.3 powers of ten for the rest, the last being for HMnO₄'s pKa with no outer waters, which it puts at −2.0 against the canonical −4.3 (about 50% off).", "water": "With outer waters, a water molecule's chemical potential is the step from (H₂O)₁₂ to (H₂O)₁₃, by the means of about 16 searches of each. Without them, it's that of one molecule in the continuum, at 55.34 mol/L.", "properties": "Charges, spins and Wiberg's bond orders are of ωB97M-V's orbitals in SMD, in intrinsic atomic orbitals that are built on the free atoms' Hartree–Fock orbitals. The frontier levels are that calculation's too, where the lowest empty one is often a diffuse state, and the dipole is about the centre of mass.", "tests": "Of 464 species that were searched again with twice the starts, 13 came out over 14 kJ/mol lower with outer waters, which is 2.5 powers of ten in a constant, and 13 as much higher. The largest fall was 25 kJ/mol. Of 925 searches of outer waters on ions that had several, 1 ended over 25 kJ/mol above their middle one, or the lower of two. Such a stray is left out, but wouldn't be noticed in a complex with a ligand, which nearly always has only one. In 189 reactions with no outer waters, ωB97M-V/def2-QZVPPD was 2.9 kJ/mol from the main method on average (4.2% of their free energies' mean size). In 189 reactions with no outer waters, ωB97M-V by Psi4 was 0.9 kJ/mol from the main method on average (1.3% of their free energies' mean size).", "runs": "The runs below include those on rival forms, whose warnings needn't apply to the forms that are used."}, "results": [{"model": "with 12 outer waters", "equation": "[NbO(OH)₃(H₂O)₂] + C₃H₄O₄ ⇌ [NbO(C₃H₂O₄)(OH)(H₂O)₂] + 2 H₂O", "known_error": "We found too few measured constants of this sort to check it. As a rough guide, this is the check of our binding constants. Against 553 binding constants that were measured, or follow from measured constants, ωB97M-V's values with 12 outer waters were 2.5 powers of ten off on average (50% of their mean size), with a mean error of +1.8.", "scatter": "Independent searches of one solute's outer waters scatter by about 6 kJ/mol, which here is a standard deviation of about 1.4 in the value.", "log₁₀ K of exchange": {"ωB97M-V": 5.1, "PBE0-D3(BJ)": 6.4, "r²SCAN-D4": 4.8, "CCSD(T)": 5.8}, "agreement": "The 4 methods agree in sign, and span 1.6, or 31% of ωB97M-V's value. They share the structures and the model of the water, whose errors aren't in that spread."}, {"model": "with no outer waters", "equation": "[NbO(OH)₃(H₂O)₂] + C₃H₄O₄ ⇌ [NbO(C₃H₂O₄)(OH)(H₂O)₂] + 2 H₂O", "known_error": "We found too few measured constants of this sort to check it. As a rough guide, this is the check of our binding constants. Against 553 binding constants that were measured, or follow from measured constants, ωB97M-V's values with no outer waters were 9.3 powers of ten off on average (185% of their mean size), with a mean error of +9.3.", "log₁₀ K of exchange": {"ωB97M-V": 4.0, "PBE0-D3(BJ)": 4.6, "r²SCAN-D4": 3.8, "LC-ωPBE-D3(BJ)": 5.0, "CCSD(T)": 4.7}, "agreement": "The 5 methods agree in sign, and span 1.2, or 30% of ωB97M-V's value. They share the structures and the model of the water, whose errors aren't in that spread.", "in_another_continuum": {"ωB97M-V in C-PCM": 2.7}}], "free_energy's_parts_kJ_per_mol": {"ωB97M-V energy in a vacuum": 10.9, "ωB97M-V SMD solvation": -27.0, "B3LYP-D4 nuclear motion, with spin and symmetry": -6.9, "total with no outer waters": -23.0, "ωB97M-V change to the model with outer waters": -6.0, "total with 12 outer waters": -29.1}, "species": [{"species": "[NbO(OH)₃(H₂O)₂]", "spin": "singlet", "coordination_number": 6, "shape": "distorted octahedral", "opposite_each_other": ["H₂O and O", "H₂O and OH"], "bonds_to_the_centre": [{"donor": "O", "B3LYP-D4_lengths_Å": [1.738], "ωB97M-V_bond_orders": [1.81]}, {"donor": "OH", "B3LYP-D4_lengths_Å": [1.953, 1.971, 1.981], "ωB97M-V_bond_orders": [0.82, 0.78, 0.74]}, {"donor": "H₂O", "B3LYP-D4_lengths_Å": [2.306, 2.452], "ωB97M-V_bond_orders": [0.26, 0.17]}], "ωB97M-V_charges_e": {"Nb": 1.81, "OH, on average": -0.46, "O": -0.71, "H₂O, on average": 0.14}, "most_positive_proton": {"on": "O", "ωB97M-V_charge_e": 0.436, "B3LYP-D4_bond_length_Å": 0.971}, "ωB97M-V_levels_eV": {"highest filled": -10.739, "lowest empty": 0.61}, "ωB97M-V_dipole_D": 14.26, "ωB97M-V_SMD_solvation_energy_kJ_per_mol": -180.0, "CCSD_T1_diagnostic": 0.0206, "B3LYP-D4_zero_point_energy_kJ_per_mol": 235.9, "symmetry_number": 1, "searched": {"relaxations by the learned potential": 264, "constitutions ranked by DFT": 18, "forms that DFT began to relax": 6}, "other_forms": [{"form": "[NbO(OH)₃(H₂O)]", "spin": "singlet", "shape": "trigonal bipyramidal", "donors": {"O": 1, "OH": 3, "H₂O": 1}, "free_energy_above_it_with_no_outer_waters_kJ_per_mol": {"ωB97M-V": -0.7, "PBE0-D3(BJ)": -6.0, "r²SCAN-D4": 1.4, "LC-ωPBE-D3(BJ)": -3.2}}, {"form": "[NbO(OH)₃]", "spin": "singlet", "shape": "tetrahedral", "donors": {"OH": 3, "O": 1}, "free_energy_above_it_with_no_outer_waters_kJ_per_mol": {"ωB97M-V": -1.9, "PBE0-D3(BJ)": -12.2, "r²SCAN-D4": 1.2, "LC-ωPBE-D3(BJ)": -9.0}}], "forms_compared_with_outer_waters": {"about": "Each is from its own search, and as DFT left it. Their free energies are by ωB97M-V and the learned potential's vibrations, and are unsure by about 10 kJ/mol. ", "forms": [{"form": "[NbO(OH)₃(H₂O)₂]", "spin": "singlet", "shape": "octahedral", "donors": {"OH": 3, "O": 1, "H₂O": 2}, "free_energy_kJ_per_mol": 0}, {"form": "[NbO(OH)₃(H₂O)]", "spin": "singlet", "shape": "trigonal bipyramidal", "donors": {"OH": 3, "O": 1, "H₂O": 1}, "free_energy_kJ_per_mol": 29}]}, "its_clusters_with_outer_waters": [{"hydrogen_bonds_given_to_the_outer_waters": 7, "hydrogen_bonds_taken_from_them": 5, "ωB97M-V_charge_on_them_e": 0.13, "B3LYP-D4_bonds_to_the_centre_Å": {"O": [1.759], "OH": [1.932, 1.984, 1.989], "H₂O": [2.206, 2.498]}, "ωB97M-V_chemical_potential_less_that_with_no_outer_waters_kJ_per_mol": -8.4}, {"hydrogen_bonds_given_to_the_outer_waters": 7, "hydrogen_bonds_taken_from_them": 6, "ωB97M-V_charge_on_them_e": 0.07, "B3LYP-D4_bonds_to_the_centre_Å": {"O": [1.76], "OH": [1.939, 1.961, 2.013], "H₂O": [2.227, 2.421]}, "ωB97M-V_chemical_potential_less_that_with_no_outer_waters_kJ_per_mol": 0.2}]}, {"species": "C₃H₄O₄", "spin": "singlet", "the_ligands'_movable_protons_are_on": {"carboxyl O": 2}, "most_positive_proton": {"on": "O", "ωB97M-V_charge_e": 0.434, "B3LYP-D4_bond_length_Å": 0.977}, "ωB97M-V_most_negative_donor's_charge_e": -0.59, "ωB97M-V_levels_eV": {"highest filled": -10.992, "lowest empty": 0.852}, "ωB97M-V_dipole_D": 4.01, "ωB97M-V_SMD_solvation_energy_kJ_per_mol": -56.5, "CCSD_T1_diagnostic": 0.0157, "B3LYP-D4_zero_point_energy_kJ_per_mol": 200.4, "symmetry_number": 1, "searched": {"relaxations by the learned potential": 352, "constitutions ranked by DFT": 2, "forms that DFT began to relax": 8}, "other_forms": [{"form": "C₃H₄O₄", "spin": "singlet", "the_ligands'_movable_protons_are_on": {"carboxyl O": 2}, "conformation": "closed by a hydrogen bond from an acidic OH to another of its oxygens", "free_energy_above_it_with_no_outer_waters_kJ_per_mol": {"ωB97M-V": -3.6, "PBE0-D3(BJ)": -7.9, "r²SCAN-D4": -8.0, "LC-ωPBE-D3(BJ)": -5.3}}], "forms_compared_with_outer_waters": {"about": "Each is from its own search, and as DFT left it. Their free energies are by ωB97M-V and the learned potential's vibrations, and are unsure by about 10 kJ/mol. ", "forms": [{"form": "C₃H₄O₄", "spin": "singlet", "the_ligands'_movable_protons_are_on": {"carboxyl O": 2}, "free_energy_kJ_per_mol": 0}, {"form": "C₃H₄O₄", "spin": "singlet", "the_ligands'_movable_protons_are_on": {"carboxyl O": 2}, "conformation": "closed by a hydrogen bond from an acidic OH to another of its oxygens", "free_energy_kJ_per_mol": 7}]}, "its_clusters_with_outer_waters": [{"hydrogen_bonds_given_to_the_outer_waters": 2, "hydrogen_bonds_taken_from_them": 4, "ωB97M-V_charge_on_them_e": 0.11, "ωB97M-V_chemical_potential_less_that_with_no_outer_waters_kJ_per_mol": 4.6}, {"hydrogen_bonds_given_to_the_outer_waters": 2, "hydrogen_bonds_taken_from_them": 5, "ωB97M-V_charge_on_them_e": 0.05, "ωB97M-V_chemical_potential_less_that_with_no_outer_waters_kJ_per_mol": -3.6}, {"hydrogen_bonds_given_to_the_outer_waters": 2, "hydrogen_bonds_taken_from_them": 3, "ωB97M-V_charge_on_them_e": 0.13, "ωB97M-V_chemical_potential_less_that_with_no_outer_waters_kJ_per_mol": 4.9}]}, {"species": "[NbO(C₃H₂O₄)(OH)(H₂O)₂]", "spin": "singlet", "coordination_number": 6, "shape": "distorted octahedral", "opposite_each_other": ["H₂O and O", "H₂O and carboxyl O of C₃H₂O₄", "OH and carboxyl O of C₃H₂O₄"], "bonds_to_the_centre": [{"donor": "carboxyl O of C₃H₂O₄", "B3LYP-D4_lengths_Å": [2.008, 2.073], "ωB97M-V_bond_orders": [0.62, 0.5]}, {"donor": "O", "B3LYP-D4_lengths_Å": [1.721], "ωB97M-V_bond_orders": [1.9]}, {"donor": "OH", "B3LYP-D4_lengths_Å": [1.93], "ωB97M-V_bond_orders": [0.91]}, {"donor": "H₂O", "B3LYP-D4_lengths_Å": [2.193, 2.369], "ωB97M-V_bond_orders": [0.35, 0.2]}], "ωB97M-V_charges_e": {"Nb": 1.84, "C₃H₂O₄": -1.2, "H₂O, on average": 0.18, "OH": -0.38, "O": -0.63}, "most_positive_proton": {"on": "O", "ωB97M-V_charge_e": 0.455, "B3LYP-D4_bond_length_Å": 0.973}, "ωB97M-V_levels_eV": {"highest filled": -10.313, "lowest empty": 0.256}, "ωB97M-V_dipole_D": 14.88, "ωB97M-V_SMD_solvation_energy_kJ_per_mol": -202.0, "CCSD_T1_diagnostic": 0.0204, "B3LYP-D4_zero_point_energy_kJ_per_mol": 313.6, "symmetry_number": 0.5, "searched": {"relaxations by the learned potential": 660, "constitutions ranked by DFT": 89, "forms that DFT began to relax": 14}, "other_forms": [{"form": "[NbO(C₃H₃O₄)(OH)₂(H₂O)₂]", "spin": "singlet", "shape": "octahedral", "donors": {"carboxyl O of C₃H₃O₄": 1, "H₂O": 2, "OH": 2, "O": 1}, "the_ligands'_movable_protons_are_on": {"carboxyl O": 1}, "free_energy_above_it_with_no_outer_waters_kJ_per_mol": {"ωB97M-V": 1.0, "PBE0-D3(BJ)": 0.6, "r²SCAN-D4": -2.6, "LC-ωPBE-D3(BJ)": 5.0}}, {"form": "[NbO(C₃H₃O₄)(OH)₂(H₂O)]", "spin": "singlet", "shape": "octahedral", "donors": {"carboxyl O of C₃H₃O₄": 2, "H₂O": 1, "OH": 2, "O": 1}, "the_ligands'_movable_protons_are_on": {"carboxyl O": 1}, "free_energy_above_it_with_no_outer_waters_kJ_per_mol": {"ωB97M-V": 0.7, "PBE0-D3(BJ)": 1.3, "r²SCAN-D4": 0.2, "LC-ωPBE-D3(BJ)": 2.0}}], "B3LYP-D4_harmonic_wavenumbers_cm⁻¹": "38 48 82 88 114 145 156 170 192 199 218 231 240 251 275 290 296 342 348 376 395 423 458 520 540 553 635 645 691 718 792 938 963 973 986 1173 1275 1303 1362 1379 1569 1586 1659 1695 3040 3165 3723 3754 3780 3799 3836", "B3LYP-D4_atoms_Å": "Nb 0.000 0.000 0.000; O -1.130 -1.401 0.889; C -1.915 -2.394 0.542; O -2.588 -2.997 1.368; C -1.918 -2.795 -0.921; C -1.818 -1.674 -1.946; O -1.000 -0.698 -1.677; O -2.453 -1.731 -2.997; H -1.016 -3.419 -1.067; H -2.794 -3.418 -1.129; O -1.874 1.441 -0.164; O 0.173 1.097 1.579; O 1.523 -0.793 -0.110; O 0.736 1.548 -1.368; H -1.852 2.333 0.218; H 1.000 1.104 2.089; H 1.425 1.322 -2.017; H -2.383 1.504 -0.987; H 0.107 2.145 -1.810", "forms_compared_with_outer_waters": {"about": "Each is from its own search, and as DFT left it. Their free energies are by ωB97M-V and the learned potential's vibrations, and are unsure by about 10 kJ/mol. ", "forms": [{"form": "[NbO(C₃H₂O₄)(OH)(H₂O)₂]", "spin": "singlet", "shape": "octahedral", "donors": {"carboxyl O of C₃H₂O₄": 2, "H₂O": 2, "OH": 1, "O": 1}, "free_energy_kJ_per_mol": 0}, {"form": "[NbO(C₃H₃O₄)(OH)₂(H₂O)₂]", "spin": "singlet", "shape": "octahedral", "donors": {"carboxyl O of C₃H₃O₄": 1, "H₂O": 2, "OH": 2, "O": 1}, "the_ligands'_movable_protons_are_on": {"carboxyl O": 1}, "free_energy_kJ_per_mol": 4}]}, "its_clusters_with_outer_waters": [{"hydrogen_bonds_given_to_the_outer_waters": 5, "hydrogen_bonds_taken_from_them": 6, "ωB97M-V_charge_on_them_e": 0.21, "B3LYP-D4_bonds_to_the_centre_Å": {"carboxyl O of C₃H₂O₄": [2.029, 2.133], "O": [1.751], "OH": [1.888], "H₂O": [2.116, 2.284]}, "ωB97M-V_chemical_potential_less_that_with_no_outer_waters_kJ_per_mol": -26.3}], "the_first_cluster's_B3LYP-D4_atoms_Å": "Nb 0.000 0.000 0.000; O -1.299 -1.192 1.004; C -2.018 -2.259 0.804; O -2.723 -2.739 1.692; C -1.938 -2.920 -0.560; C -1.759 -1.970 -1.730; O -0.794 -1.108 -1.640; O -2.490 -2.043 -2.723; H -1.042 -3.566 -0.531; H -2.816 -3.556 -0.709; O -1.821 1.229 -0.624; O 0.112 1.317 1.348; O 1.477 -0.918 0.201; O 0.951 1.184 -1.474; H -1.784 2.215 -0.514; H 0.976 1.608 1.780; H 1.637 0.778 -2.095; H -2.267 1.062 -1.500; H 0.504 1.962 -1.957; O 3.579 -0.406 1.953; H 2.856 -0.680 1.345; H 3.504 -1.000 2.715; O 3.286 -2.022 -1.549; H 4.163 -2.052 -1.136; H 2.678 -1.711 -0.839; O -1.086 1.801 -4.732; H -0.559 0.958 -4.670; H -1.206 1.983 -5.676; O 2.688 0.093 -3.090; H 3.051 -0.687 -2.589; H 3.445 0.644 -3.343; O 0.211 -0.510 -4.245; H -0.187 -0.708 -3.370; H 1.146 -0.311 -4.027; O -1.615 3.921 -0.614; H -1.054 4.260 0.100; H -1.016 3.835 -1.395; O 2.460 2.107 2.266; H 2.739 2.529 1.425; H 2.936 1.241 2.266; O -0.001 3.234 -2.708; H -0.350 2.886 -3.564; H 0.822 3.753 -2.878; O 2.366 4.584 -2.632; H 2.687 4.069 -1.856; H 3.023 4.429 -3.327; O -2.628 -1.404 4.153; H -3.091 -1.990 4.770; H -2.660 -1.877 3.290; O -3.025 0.786 -3.001; H -2.891 -0.178 -3.101; H -2.432 1.189 -3.674; O 2.979 2.947 -0.411; H 2.307 2.289 -0.686; H 3.829 2.521 -0.607"}], "run_times": ["a search by a learned potential (OrbMol-v2, with a cheap continuum), with single points by B3LYP-D4 in C-PCM water in PySCF, 3 runs (3 to 17 atoms): 18 to 197 s each on 8 vCPUs (AMD EPYC).", "relaxation of the likeliest forms by B3LYP-D4 in C-PCM water, in PySCF, 4 runs (14 to 22 atoms): 191 to 651 s each on 8 vCPUs (AMD EPYC).", "a search by a learned potential (OrbMol-v2, with a cheap continuum), with single points and forces by B3LYP-D4 in C-PCM water in PySCF, 2 runs (11 to 17 atoms): 156 to 160 s each on 8 vCPUs (AMD EPYC, Intel Xeon).", "relaxation of the likeliest forms by B3LYP-D4 in C-PCM water, in PySCF, 3 runs (3 to 11 atoms): 17 to 144 s each on 4 vCPUs (AMD EPYC).", "vibrations by B3LYP-D4 in C-PCM water, in PySCF, 5 runs (3 to 11 atoms): 5 to 225 s each on 4 vCPUs (AMD EPYC).", "def2-TZVPD single points in PySCF, in four functionals in SMD water, and in ωB97M-V also in C-PCM and a vacuum, 18 runs (3 to 22 atoms): 11 to 1,589 s each on 4 vCPUs (AMD EPYC, Intel Xeon).", "vibrations by B3LYP-D4 in C-PCM water, in PySCF, 4 runs (14 to 22 atoms): 190 to 777 s each on 16 vCPUs (AMD EPYC, Intel Xeon).", "a search for forms with more bound waters by a learned potential (OrbMol-v2, with a cheap continuum), with single points by B3LYP-D4 in C-PCM water in PySCF, 2 runs (17 to 25 atoms): 50 to 102 s each on 8 vCPUs (AMD EPYC).", "a search of outer waters by a learned potential (OrbMol-v2, with a cheap continuum), 12 runs (44 to 58 atoms): 322 to 1,272 s each on 32 vCPUs (AMD EPYC, Intel Xeon).", "relaxation with outer waters by B3LYP-D4 in C-PCM water, in PySCF, 18 runs (44 to 58 atoms): 398 to 1,656 s each on 16 vCPUs (AMD EPYC, Intel Xeon).", "a search of outer waters by a learned potential (OrbMol-v2, with a cheap continuum), with a closed-shell stand-in for the centre, 6 runs (44 to 58 atoms): 892 to 1,783 s each on 32 vCPUs (AMD EPYC, Intel Xeon).", "def2-TZVPD single points in PySCF, in three functionals in SMD water, 10 runs (44 to 50 atoms): 655 to 1,120 s each on 16 vCPUs (AMD EPYC, Intel Xeon).", "vibrations with outer waters by B3LYP-D4 in C-PCM water, in PySCF, 10 runs (47 to 55 atoms): 1,294 to 2,467 s each on 32 vCPUs (AMD EPYC, Intel Xeon).", "a search by a learned potential (OrbMol-v2, with a cheap continuum), with single points by B3LYP-D4 in C-PCM water in PySCF (25 atoms): 346 s on 16 vCPUs (AMD EPYC).", "a search by a learned potential (OrbMol-v2, with a cheap continuum), with single points and forces by B3LYP-D4 in C-PCM water in PySCF, 2 runs (25 atoms): 615 to 640 s each on 16 vCPUs (AMD EPYC).", "def2-TZVPD single points in PySCF, in three functionals in SMD water, 2 runs (55 to 58 atoms): 953 to 971 s each on 32 vCPUs (AMD EPYC)."]}